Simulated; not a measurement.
{"formula": "Rb4PoSe", "space_group": "P4/mmm", "property": "refractive index and optical absorption", "method": {"name": "r²SCAN+rVV10 by independent particles, moved to HSE06's gap, without excitons, local fields, phonons or spin–orbit coupling", "program": "dft", "known_error": "In our tests on 54 crystals with direct gaps over 1.2 eV, it missed the refractive index measured below the gap by 3% on average, while Abbe numbers were about a quarter too high, and absorption near the edge was often only half the measured."}, "notes": ["If p, d or f levels of Po form a band edge, spin–orbit coupling mixes them, which can brighten a weak or forbidden transition, though not one that parity forbids, and can shrink the spread between polarisations.", "The onsets share the error of HSE06's gap. We have no test against measurement on compounds of Po or At, and in our tests on 56 of Tl, Pb or Bi, HSE06 without spin–orbit coupling missed the measured gap by 0.5 eV on average, and was usually too wide.", "The remaining notes are on the crystal's structure and ground state.", "Nearly all the compounds of Po from which the hull is built are copies of like elements' compounds, so a missing competing phase is likelier than usual.", "Without spin–orbit coupling, the gap in r²SCAN+rVV10 of a compound of Pb, Bi or Po can be far wider than the real one, as it is in PbTe and Bi₂Te₃.", "With spin–orbit coupling a gap in r²SCAN+rVV10 is usually too narrow, so it needn't be nearer the real one than the gap without."], "caution": "Some of these results are doubtful; see the notes after them.", "structure": {"cell": {"a": 5.856, "c": 8.372}, "sites": [["Rb", "4i", 0, 0.5, 0.267], ["Po", "1a", 0, 0, 0], ["Se", "1d", 0.5, 0.5, 0.5]], "relaxed_in": "r²SCAN+rVV10", "starting_structure": "a guess, made by putting other elements into another crystal's structure, with its cell estimated from like compounds, by learned potentials and a fit to DFT's volumes"}, "values": {"refractive_index_at_long_wavelengths": 1.9, "electronic_permittivity": 3.62, "refractive_index_at_589_nm": 2.05, "refractive_index_at_589_nm_by_polarisation": {"across c": 2.05, "along c": 2.06}, "birefringence_at_long_wavelengths": 0.01, "birefringence_at_589_nm": 0.01, "abbe_number": null, "onset_of_direct_absorption_at_1_per_μm_eV": 2.62, "onset_above_band_gap_eV": 0.33, "onset_of_direct_absorption_at_10_per_μm_eV": 3.28, "direct_absorption_at_589_nm_per_μm": 0, "efficiency_of_an_ideal_solar_cell_0.5_μm_thick_by_direct_absorption_percent": 11.6}, "ground_state": {"method": "r²SCAN+rVV10", "program": "dft", "energy_above_hull_meV_per_atom": 19, "magnetic_order": "none"}, "notes_on_the_results": {"notes": ["Every transition is moved up by 0.46 eV, which makes the least direct gap 2.29 eV, as in HSE06. That is also its band gap.", "The transition across r²SCAN+rVV10's least direct gap, at Γ, is weak: its Kane energy 2|p|²/m is 0.50 eV, as a mean over polarisations (0.75 across c and 0.00 along c). That is summed over the 2 transitions within about 0.03 eV of the lowest. The first transition at that point whose mean Kane energy is 1 eV or more lies 0.36 eV higher.", "Direct absorption that is under 1 per μm, but can still matter in a thick piece, begins at the least direct gap of 2.29 eV.", "Some polarisation reaches 1 per μm at 2.52 eV, and at 2.63 eV all of them do, a spread of 0.11 eV. By axis, it is first reached at 2.52 eV across c and 2.63 eV along c.", "Up to 9 eV, the mean ε₂, smoothed by 0.1 eV, has peaks of 4.3 at 4.1 eV, 6.1 at 5.3 eV and 3.4 at 8.2 eV.", "The mean index rises by 0.1813 from 656 to 486 nm, for an Abbe number of 5.8, which doesn't count, since the crystal absorbs at or near those wavelengths.", "Sunlight (AM1.5G) offers 9.1 mA/cm² above the band gap of 2.29 eV, of which a film 500 nm thick on a mirror, with no reflection at its front, absorbs 6.4. With only the radiative loss of a perfect absorber with that gap, a film's efficiency would be 11.6%.", "Spin–orbit coupling, which is left out, narrows the least direct gap by 0.58 eV, and may move the onsets by as much. The absorption at 589 nm could then be much stronger. A solar cell's efficiency could be far from this one."]}, "run_times": {"this_property": ["HSE06 single point with band energies (6 atoms, 32 k-points, bands at 1 k-point): 16 s on 16 vCPUs (Intel Xeon).", "r²SCAN+rVV10 single point with independent-particle optics, 2 runs (6 atoms, 64 k-points): 25 s (1 k-point for the optics, 15 empty bands) and 78 s (48 empty bands, k·p interpolation between the k-points) on 4 vCPUs (Intel Xeon).", "Together these used 11 vCPU-minutes."]}}